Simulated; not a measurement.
{"formula": "Cu3Ga3SiSe8", "space_group": "P-4", "property": "point defect", "of": {"defect": "P on Si's site"}, "method": {"name": "HSE06 supercell at one k-point, with the atoms held where r²SCAN left them after a search in PBEsol, and corrected for its size", "program": "VASP 6.6.1, with our DFT code for the band gap and the permittivities, and pydefect 0.10.1 for the correction"}, "notes": ["Charges from +1 to −1 were calculated, in a supercell of 60 atoms whose images lie 11.2 Å apart. There, at one mean-value k-point, away from Γ, VASP relaxed ten defect structures with PBEsol, and then, with r²SCAN, the best at each charge that the defect held. A relaxation stops, often at its first step in the second functional, once it is predicted to gain under 4 meV more in the first or 8 meV in the second, and that gain is counted. One that runs out of steps may have up to 50 meV left. The size correction (after Kumagai and Oba) uses a static permittivity of 10.4 to 11.1 by axis.", "Only the nearest neighbours are listed, so longer bonds may be left out.", "The remaining notes are on the crystal's structure and ground state.", "r²SCAN puts Cu's and Ag's filled d levels too high, so such a compound's gap is typically 0.6 to 1.1 eV too narrow, and can close."], "caution": "Some of these results are doubtful; see the notes after them.", "values": {"host_band_gap_eV": 1.98, "stable_charges": [1, 0, -1], "transition_levels": [{"charges": "+1/0", "above_valence_band_eV": 1.26, "below_conduction_band_eV": 0.72}, {"charges": "0/-1", "above_valence_band_eV": 1.27, "below_conduction_band_eV": 0.71}]}, "structure": {"cell": {"a": 5.612, "c": 10.688}, "sites": [["Cu", "1a", 0, 0, 0], ["Cu", "2g", 0, 0.5, 0.2611], ["Ga", "1c", 0.5, 0.5, 0], ["Ga", "2g", 0, 0.5, 0.7418], ["Si", "1b", 0, 0, 0.5], ["Se", "4h", 0.2479, 0.2488, 0.3895], ["Se", "4h", 0.247, 0.7483, 0.1297]], "relaxed_in": "r²SCAN", "starting_structure": "a calculated one from the Materials Project"}, "ground_state": {"method": "r²SCAN", "program": "our DFT code", "energy_above_hull_meV_per_atom": 6, "magnetic_order": "none"}, "notes_on_the_results": {"notes": ["VASP then ran HSE06 on three of the defect's structures and on the perfect cell, with the atoms held. Those are the states that were stable in r²SCAN or might become so, and the hybrid hasn't tested any other charge. The valence-band top is the perfect cell's highest level, moved by r²SCAN's step from its k-point to the true top, and the gap of 2.0 eV is HSE06's by our DFT code.", "As the Fermi level rises through the gap, the defect's charge goes from +1 to 0, then −1. (+1/0) lies 1.26 eV above the valence-band top and 0.72 eV below the conduction-band bottom. (0/−1) lies 1.27 eV above the valence-band top and 0.71 eV below the conduction-band bottom.", "Counting from the valence-band top, the study from r²SCAN's energies, in the same gap, has (+1/0) at 1.14 eV; (0/−1) at 1.25 eV.", "At a charge of +1, it has 4 Se at 2.27 Å, where Si had 4 Se at 2.30 Å. At a charge of 0, with one unpaired electron and 68% of the atoms' spin on two Se and one P, it has 4 Se at 2.32 to 2.46 Å, where Si had 4 Se at 2.30 Å. At a charge of −1, it has 4 Se at 2.36 to 2.64 Å, where Si had 4 Se at 2.30 Å, and lies 0.3 Å off the site.", "The charge 0 is stable by only 0.01 eV, which is within this method's error, so it may not be stable at all."], "on_the_method": {"known_error": "Twenty donors' levels were 0.13 eV from measured ones on average, but the eight deeper than 0.1 eV were 0.3 off and the worst 1.2."}}, "run_times": {"this_property": ["Our DFT code, r²SCAN single point (15 atoms, 36 k-points): 15 s on 4 vCPUs (Intel Xeon).", "Our DFT code, HSE06 single point with band energies (15 atoms, 75 k-points, bands at 2 k-points): 3.5 min on 16 vCPUs (AMD EPYC).", "Our DFT code, r²SCAN single point with band energies (15 atoms, 75 k-points, bands at 4 k-points): 22 s on 4 vCPUs (Intel Xeon).", "Our DFT code, r²SCAN DFPT Γ-point phonons, permittivity and Born charges with their ground state (15 atoms, 64 k-points, 216-point k-mesh for the density and further k-points of its own for the field's response): 3.0 min on 16 vCPUs (Intel Xeon).", "pydefect, finite-size charge corrections, 11 runs: 1 to 3 s each on 4 vCPUs (AMD EPYC), summing to 23 s.", "Its runs, timed or not, include those on the perfect crystal, and the semilocal search for the defect's structures."]}}